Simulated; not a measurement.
{"formula": "C16H16N4O4", "space_group": "P-1", "property": "spin–orbit splittings at the band edges", "method": {"name": "r²SCAN with spin–orbit coupling", "program": "dft", "known_error": "In our tests on 11 semiconductors with no atom heavier than tellurium, r²SCAN's split-off energies were typically 5% under the measured ones (in Carrier and Wei, arXiv:cond-mat/0403409), while its gaps are usually too narrow, and its spin splittings have had only one test against measurement (Sakano et al., arXiv:1205.3005)."}, "notes": ["The bands, and so the gap, were made self-consistent with spin–orbit coupling, with no atom moved.", "The crystal has an inversion, which with time reversal keeps every level twofold, so no band's spins are split.", "Coordinates of k are in the reciprocal axes of the conventional cell.", "The remaining notes are on the crystal's structure and ground state.", "In a crystal of molecules, the gap in r²SCAN+rVV10 was typically 35 to 45% narrower than by G₀W₀ in our tests."], "structure": {"cell": {"a": 5.313, "b": 7.947, "c": 8.822, "alpha": 71.56, "beta": 79.37, "gamma": 72.93}, "sites": [["C", "2i", 0.0465, 0.311, 0.0316], ["C", "2i", 0.0499, 0.8111, 0.5315], ["C", "2i", 0.1295, 0.0734, 0.578], ["C", "2i", 0.1353, 0.5721, 0.0758], ["C", "2i", 0.1781, 0.8837, 0.6089], ["C", "2i", 0.1799, 0.3831, 0.1065], ["C", "2i", 0.273, 0.1511, 0.6562], ["C", "2i", 0.2827, 0.6487, 0.1563], ["H", "2i", 0.0832, 0.1639, 0.055], ["H", "2i", 0.0933, 0.6637, 0.555], ["H", "2i", 0.3197, 0.7905, 0.691], ["H", "2i", 0.3026, 0.9495, 0.8719], ["H", "2i", 0.3212, 0.2927, 0.1896], ["H", "2i", 0.2922, 0.3785, 0.4662], ["H", "2i", 0.4177, 0.3667, 0.6407], ["H", "2i", 0.4908, 0.108, 0.8373], ["O", "2i", 0.2853, 0.815, 0.0971], ["O", "2i", 0.3956, 0.5425, 0.2786], ["N", "2i", 0.3094, 0.3166, 0.5858], ["N", "2i", 0.3716, 0.0552, 0.7932]], "relaxed_in": "r²SCAN+rVV10", "starting_structure": "a measured one from the Crystallography Open Database"}, "values": {"r²SCAN_gap_without_the_coupling_eV": 2.86, "r²SCAN_gap_with_the_coupling_eV": 2.85, "valence_top_at": "zone-boundary point k = (0.5, 0.5, 0.5)", "conduction_bottom_at": "zone-boundary point k = (0.5, 0.5, 0.5)", "valence_spin_splitting_meV": 0, "valence_spin_splitting_coefficient_α_eV_Å": 0, "conduction_spin_splitting_meV": 0, "conduction_spin_splitting_coefficient_α_eV_Å": 0}, "ground_state": {"method": "r²SCAN+rVV10", "program": "dft", "energy_above_hull_meV_per_atom": 134, "magnetic_order": "none"}, "notes_on_the_results": {"notes": ["Without the coupling, neither edge is a threefold level that lies clear of the other bands, so no split-off energy is given.", "The remaining notes are on the crystal's structure and ground state.", "Its volume ends 7% smaller than in the measured structure from which it began. The calculation leaves out thermal and zero-point expansion."]}, "run_times": {"this_property": ["r²SCAN single point, 2 runs (40 atoms): 5 s (36 k-points) and 12 s (120 k-points) on 16 vCPUs (AMD EPYC).", "r²SCAN single point with band energies, 2 runs (40 atoms, 36 k-points): 6 s (bands at 24 k-points) and 15 s (bands at 129 k-points) on 16 vCPUs (AMD EPYC).", "r²SCAN+SOC single point with band energies (40 atoms, 36 k-points, with a search for the band edges over many further k-points): 10 s on 16 vCPUs (AMD EPYC).", "Together these used 13 vCPU-minutes."]}}